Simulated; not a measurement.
{"material": "amorphous Zr₆₃B₂₄Al₁₃", "family": "amorphous metals", "design": {"base": "Zr", "second": "Al", "second_percent": 13, "third": "B", "third_percent": 24, "fourth": null, "fourth_percent": 0}, "nominal_atomic_percent": {"Al": 13.0, "B": 24.0, "Zr": 63.0}, "method": "One cell of this glass, which learned potentials quenched from the melt and DFT then relaxed. One cell's values scatter about the glass's. So fast a quench leaves more disorder than a real glass has, and the composition may really crystallise or unmix. VASP then calculated the cells in r²SCAN at one k-point, without spin. A cell counts as relaxed if no force is over 0.15 eV/Å. For the moduli, our DFT code relaxed the atoms of this cell further, to a tolerance of 0.01 eV/Å, in r²SCAN at one k-point, at VASP's volume and with spin treated as in VASP. Atoms moved by up to 0.26 Å, so the moduli are of a slightly different structure from the other values'. Our DFT code then relaxed the atoms again under each of six strains, at ±1%. A cell gives no moduli if an atom then moves by over 0.15 Å. One k-point is coarse for a metal, so a finer mesh could move the moduli either way. The moduli are Voigt's averages, an upper bound. Neighbours are counted within the mean of their solid-angle shells (but within 0.4 Å of the sum of their covalent radii for a pair of B or P with B, Si, P or Ge), and their means are over the atoms. The mean bond length averages each kind of bond's median. The formation energy is from the elements' crystals and molecules, whose runs had their own cutoff and k-meshes, with no correction.", "check_against_measurements": {"summary": "Against measurements on amorphous metals, this method's mean error, and its root-mean-square error in a change, were: density 3% high and 9% (31 cases); Young's modulus 9% low and 17% (58 cases, and 2 with no value). Over amorphous materials of all sorts, they were 1% high and 2% for 50 bond lengths, and 1% high and 13% for 53 coordination numbers. No formation energy or thermal conductivity was compared. Magnetisations were compared almost only for alloys rich in Fe, Co and Ni. The spins start parallel, so a dilute alloy can keep a moment here and really be no ferromagnet, as Co₄₅Y₅₅ did, with 0.12 T. Moduli for which DFT relaxed the atoms under strain, as here, weren't compared with measurements. In those that were, a learned potential proposed how the atoms shift, which relaxes them less fully, and so gives stiffer values. So this record's method is probably further below measured moduli, on average, than that comparison shows.", "properties": {"density": {"bar": "missed, with an error in a change of 9%, against a bar of 5.5% and 80% for predicting no change", "least_change_taken_as_resolved": "10%"}, "Young's modulus": {"bar": "unchecked", "least_change_taken_as_resolved": "22%"}}}, "atoms_in_the_cell": {"Al": 13, "B": 23, "Zr": 61}, "density_g_per_cm3": 5.856, "youngs_modulus_gpa": 93.654, "mean_coordination": 11.711, "mean_bond_length_angstrom": 2.916, "formation_energy_ev_per_atom": -0.273, "bulk_modulus_gpa": 108.009, "shear_modulus_gpa": 34.546, "failures": [], "structure_from_the_learned_potential": {"cubic_cell_side_angstrom": 12.07, "positions_angstrom": {"Al": [[11.337, 3.08, 8.925], [5.105, 10.055, 0.953], [3.804, 4.829, 2.965], [11.889, 6.604, 6.649], [8.171, 0.439, 8.177], [1.129, 0.331, 0.321], [6.454, 4.935, 7.826], [9.144, 9.149, 11.102], [8.06, 5.378, 5.682], [5.887, 2.435, 6.762], [3.681, 0.871, 6.708], [7.938, 1.384, 0.316], [9.436, 3.827, 3.697]], "B": [[0.248, 9.863, 8.888], [5.877, 1.019, 11.45], [3.512, 11.422, 0.287], [7.271, 9.864, 5.244], [3.347, 7.412, 11.397], [0.899, 11.104, 7.827], [10.522, 9.019, 4.152], [9.284, 2.429, 8.618], [0.023, 8.455, 3.757], [4.086, 6.84, 4.276], [3.765, 11.431, 4.94], [0.825, 7.38, 4.827], [4.571, 3.849, 10.544], [5.675, 5.892, 0.86], [4.872, 11.674, 11.382], [4.724, 8.292, 8.135], [2.865, 3.871, 10.228], [7.475, 10.88, 3.77], [12.016, 11.547, 9.205], [11.312, 5.057, 10.281], [9.016, 6.656, 1.895], [11.636, 4.274, 3.72], [4.963, 6.864, 11.653]], "Zr": [[5.878, 7.611, 6.082], [2.097, 9.389, 0.644], [10.769, 8.213, 1.518], [11.423, 1.784, 4.203], [9.93, 10.256, 8.499], [9.39, 11.055, 5.296], [10.554, 6.514, 4.08], [11.865, 10.836, 2.902], [6.528, 3.225, 3.968], [8.254, 8.535, 3.507], [5.177, 0.322, 8.992], [7.387, 7.696, 9.125], [1.6, 1.361, 8.862], [1.474, 5.01, 4.859], [1.59, 2.85, 2.256], [11.158, 7.651, 9.148], [6.213, 0.057, 5.398], [1.411, 11.918, 5.446], [2.871, 11.776, 2.638], [5.713, 0.418, 1.829], [6.393, 6.122, 3.308], [2.372, 11.132, 10.091], [9.506, 3.42, 11.1], [10.871, 4.083, 6.226], [2.758, 7.196, 6.558], [5.589, 3.273, 0.917], [1.446, 2.652, 6.285], [4.15, 7.566, 1.784], [11.039, 0.778, 7.193], [6.6, 5.283, 10.768], [3.453, 10.143, 7.104], [3.582, 1.782, 11.47], [7.244, 11.141, 10.808], [8.418, 1.18, 3.28], [5.322, 9.687, 3.805], [9.508, 6.367, 11.354], [3.846, 2.105, 4.169], [4.159, 6.187, 9.313], [8.037, 4.545, 1.331], [9.268, 5.104, 8.509], [7.142, 7.888, 0.669], [10.782, 1.672, 1.34], [2.386, 9.148, 4.137], [4.556, 4.872, 5.676], [1.244, 5.057, 8.66], [0.003, 9.348, 6.211], [11.123, 4.862, 1.434], [10.281, 0.714, 10.382], [3.318, 5.072, 0.139], [0.84, 6.649, 11.492], [3.881, 3.304, 8.263], [4.774, 9.178, 10.451], [1.291, 6.624, 2.513], [6.671, 10.003, 7.683], [2.059, 8.34, 9.309], [0.698, 3.211, 11.379], [8.556, 2.498, 6.22], [11.696, 10.131, 11.252], [9.106, 8.089, 6.412], [6.875, 2.556, 9.743], [8.887, 10.895, 1.525]]}}, "structure_relaxed_by_dft": {"cubic_cell_side_angstrom": 12.046, "positions_angstrom": {"Al": [[11.352, 3.071, 8.736], [6.093, 9.991, 1.03], [3.92, 5.099, 2.888], [11.977, 6.618, 6.542], [8.125, 0.454, 8.162], [0.743, 0.495, 0.413], [6.363, 4.85, 7.84], [9.0, 9.037, 11.055], [8.054, 5.363, 5.742], [5.827, 2.465, 6.786], [3.702, 0.954, 6.579], [7.764, 1.502, 0.48], [9.357, 3.893, 3.654]], "B": [[0.136, 9.723, 8.873], [5.786, 0.982, 11.626], [3.914, 10.504, 0.421], [7.273, 9.772, 5.259], [3.277, 7.425, 11.359], [1.231, 10.79, 8.021], [10.478, 9.024, 4.148], [9.298, 2.319, 8.59], [0.016, 8.511, 3.744], [4.332, 6.948, 4.263], [3.889, 11.633, 4.617], [0.864, 7.438, 4.745], [4.459, 3.872, 10.579], [5.493, 5.791, 1.02], [4.874, 11.584, 11.592], [4.642, 8.329, 8.127], [2.771, 3.961, 10.212], [7.4, 10.89, 3.824], [11.998, 11.409, 9.036], [11.242, 5.009, 10.094], [9.06, 6.508, 1.921], [11.541, 4.232, 3.684], [4.902, 6.846, 11.716]], "Zr": [[5.95, 7.48, 6.189], [1.922, 9.205, 0.543], [10.756, 8.193, 1.479], [11.505, 1.818, 4.092], [9.793, 10.19, 8.517], [9.395, 10.965, 5.33], [10.539, 6.544, 4.049], [11.77, 10.839, 2.942], [6.534, 3.13, 3.97], [8.239, 8.619, 3.367], [5.031, 0.283, 9.048], [7.393, 7.573, 9.107], [1.632, 1.202, 8.739], [1.464, 5.034, 4.704], [1.609, 3.008, 2.086], [11.083, 7.584, 9.031], [6.276, 0.085, 5.496], [1.483, 11.918, 5.291], [2.866, 11.723, 2.263], [5.804, 0.313, 2.266], [6.603, 6.13, 3.312], [2.337, 11.185, 10.419], [9.435, 3.35, 10.975], [10.788, 4.162, 6.108], [2.811, 7.299, 6.394], [5.26, 3.18, 1.059], [1.341, 2.703, 6.337], [4.264, 7.918, 1.712], [11.012, 0.754, 7.104], [6.514, 5.179, 10.839], [3.51, 10.254, 7.079], [3.505, 1.809, 11.398], [7.336, 11.282, 10.803], [8.518, 1.142, 3.458], [5.251, 9.59, 4.059], [9.497, 6.283, 11.326], [3.75, 2.216, 4.062], [4.157, 6.179, 9.289], [7.951, 4.35, 1.298], [9.146, 5.007, 8.53], [7.194, 7.553, 0.612], [10.493, 1.95, 1.3], [2.334, 9.293, 4.03], [4.467, 4.878, 5.658], [1.261, 5.126, 8.567], [0.023, 9.378, 6.221], [11.196, 4.952, 1.432], [10.402, 0.736, 10.264], [3.197, 5.146, 0.173], [0.772, 6.616, 11.312], [3.782, 3.283, 8.289], [4.854, 9.153, 10.593], [1.362, 6.805, 2.423], [6.66, 9.968, 7.744], [2.086, 8.387, 9.24], [0.631, 3.208, 11.214], [8.482, 2.553, 6.269], [11.522, 10.105, 11.244], [9.1, 8.068, 6.35], [6.73, 2.475, 9.81], [8.914, 10.963, 1.553]]}}, "run_times": ["tight r²SCAN relaxation in our DFT code, 6 runs (97 to 103 atoms): 23 to 91 s each on 16 vCPUs (AMD EPYC).", "r²SCAN relaxations in our DFT code at a strain of each sign, 21 runs (97 to 103 atoms): 38 to 130 s each on 16 vCPUs (AMD EPYC, Intel Xeon)."]}